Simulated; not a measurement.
{"material": "amorphous SiO₂/largely crystalline HfO₂ with an oxide layer of 75% Pr and 25% P", "family": "dipole layers between amorphous silica and largely crystalline hafnia", "design": {"dopant": "Pr", "codopant": "P", "share": 25}, "added_cations_1e14_per_cm2": {"P": 1.81, "Pr": 5.44}, "method": "Learned potentials made this structure. NEP89 quenched the two films, and PET-MAD relaxed them, and then, with every mass set to 25 u, melted the middle of the stack at 5000 K, held it at 3200 K for 4.5 ps, cooled it to 1400 K in 9 ps and then to 100 K, and relaxed it. r²SCAN in our DFT code at 500 eV (PAW, Γ point, dipole correction) then relaxed it for up to 12 steps, towards 0.12 eV/Å. Atoms tagged 0 stayed where the potentials put them, and those tagged 2 moved as one body. The undoped stacks' and crystalline oxides' values were calculated beforehand in our DFT code, with the same PAW files. A threshold shift is the vacuum step of a blank, which is the same stack with a layer of HfO₂, less this stack's. The learned potential is poor for open 4f shells, so it melted La in place of Pr, and only the DFT relaxation tells the two apart. There Pr is trivalent, with its 4f electrons held in the core, so their levels are left out of the gap. In trials with P alone, no chain of bonds joined the silica to the hafnia in 3 of 16 cells. The shift of such a cell is that of two separate faces with the oxide between them, and not of a bonded gate stack.", "check_against_measurements": "This method missed its check: for six elements, differences between mean shifts were 0.32 V off, where 0.25 was allowed and predicting no change gives 0.44. That supports a large change's direction, and not its size. The other quantities are unchecked. No measured shift was compared for P. No measured shift was compared for Pr.", "limits": "There is no silicon channel, gate metal or fixed charge, and the layer was put at the interface by hand. The potentials have no explicit long-range electrostatics. PET-MAD's energies favour large dipoles more than r²SCAN's do, so it probably exaggerates differences between layers. The slab's free faces can set its gap. The melt's height is fixed by an assumed volume for each oxide, which the added thickness mostly repeats.", "note": "This is one small glass. Its step scatters from glass to glass by 0.6 to 1.2 V, depending on the layer, so only the mean of many is a prediction. A state's shares are as our DFT code divides it among the atoms, and another division would give other shares.", "caution": "Some of these results are doubtful; see the notes after them.", "zero_of_the_shifts": "The blank only adds HfO₂ to HfO₂, which should shift nothing, yet its vacuum step lies 0.26 ± 0.05 V from that of the stack with no layer, for an unknown cause. So the zero of these shifts is unsure by about that much, and those from the blank were mostly more negative than the measured ones.", "threshold_shift_of_all_cells_V": {"mean": -0.484, "standard_error": 0.085, "cells": 127, "mean_from_the_stack_with_no_layer": -0.223}, "r2SCAN": {"vacuum_step_hafnia_less_silica_eV": -0.027, "slab_gap_eV": 3.893, "highest_filled_state_shares": {"O": 0.95, "Si": 0.0, "Hf": 0.05, "Pr": 0.0, "P": 0.0}, "lowest_empty_state_shares": {"O": 0.68, "Si": 0.28, "Hf": 0.01, "Pr": 0.03, "P": 0.0}, "threshold_shift_V": -1.653, "largest_force_left_eV_per_angstrom": 0.065, "dopants": {"P": {"effective_coordination_number": 3.97, "oxygen_bond_angstrom": 1.547, "share_of_its_oxygens_on_Si": 0.25, "share_of_its_oxygens_on_Hf": 0.12}, "Pr": {"effective_coordination_number": 5.78, "oxygen_bond_angstrom": 2.428, "share_of_its_oxygens_on_Si": 0.25, "share_of_its_oxygens_on_Hf": 0.61}}, "Si_O_Si_bridges": 43, "oxygens_on_one_Si": 9, "O_O_bonds": 0}, "structure_from_the_learned_potentials": {"cell_angstrom": [10.5, 10.5, 30.0], "elements": "O O Si O O Si O Si Si O O O Si O O O O O O O O O O Si O O O O O Si Si O Si Si O O O O Si O O O O Si Si O Si Si Si O O Si Si O Si O O O Si O O O Si O Si O O Si O O O Si O O Hf O O O Hf O Hf O O O O O O Hf O O Hf O O O O O Hf O Hf O Hf O Hf O Hf Hf O Hf Hf Hf O Hf O O Hf O O Hf O Hf O Hf O O O O O O O O Hf Hf O Hf O O O O Hf O Hf O O O O Pr O O P O Pr O P O O O O Pr O Pr O Pr Pr O O O", "tags": "1011100100000111101111000110011001011110001000101000001011010010000110101212212112111221121111211222112222122221212121221122122111121112222112121111111111111111111111", "positions_angstrom": [[6.74, 7.255, 11.456], [4.267, 9.809, 8.943], [4.745, 3.695, 15.601], [7.694, 5.627, 13.471], [0.932, 2.863, 11.743], [1.011, 0.326, 6.896], [6.202, 9.382, 7.022], [6.513, 6.502, 12.892], [4.406, 6.244, 7.364], [1.91, 1.123, 5.794], [3.037, 5.492, 7.755], [6.726, 3.792, 5.335], [10.164, 8.204, 6.783], [1.017, 6.623, 10.409], [4.553, 10.495, 11.63], [5.406, 2.204, 15.435], [8.941, 3.806, 11.379], [7.624, 4.59, 7.753], [8.722, 2.659, 17.636], [8.638, 8.697, 14.492], [3.852, 3.989, 14.193], [2.458, 1.301, 10.213], [8.337, 10.475, 8.013], [10.288, 6.881, 9.324], [7.386, 8.302, 9.061], [1.974, 3.859, 9.528], [8.314, 9.385, 11.216], [5.408, 3.419, 7.616], [9.9, 5.67, 8.318], [3.69, 10.192, 10.39], [9.173, 0.231, 11.354], [10.489, 1.35, 7.601], [3.357, 1.663, 6.321], [1.18, 6.273, 12.009], [8.288, 2.269, 6.681], [0.155, 5.192, 12.611], [3.564, 3.362, 11.678], [5.204, 5.542, 12.597], [7.852, 7.994, 10.574], [9.252, 4.658, 5.831], [2.946, 2.609, 7.602], [0.332, 9.541, 6.17], [5.908, 4.738, 15.84], [2.288, 4.052, 7.93], [7.985, 3.82, 6.363], [8.599, 2.178, 9.317], [7.947, 2.818, 10.612], [4.647, 9.438, 7.402], [1.361, 0.04, 9.687], [0.233, 6.815, 6.148], [1.908, 10.267, 8.12], [6.268, 4.406, 8.606], [8.918, 1.454, 7.919], [4.84, 5.424, 5.999], [2.242, 2.904, 10.809], [10.433, 8.205, 8.397], [2.24, 9.441, 10.523], [6.632, 3.684, 10.052], [7.622, 9.087, 7.676], [9.095, 6.994, 10.399], [4.16, 0.255, 6.549], [5.475, 5.844, 8.573], [10.154, 3.65, 12.471], [4.175, 7.852, 7.155], [10.364, 5.351, 6.786], [8.543, 8.26, 6.623], [1.026, 4.237, 6.929], [3.848, 4.681, 12.711], [10.328, 0.242, 10.08], [4.233, 2.712, 5.405], [7.984, 1.412, 11.48], [5.255, 3.833, 6.02], [2.989, 8.205, 17.639], [6.655, 0.753, 24.605], [9.567, 0.842, 18.319], [6.658, 4.252, 24.615], [1.404, 0.751, 24.606], [5.191, 9.582, 18.964], [2.699, 9.493, 24.236], [0.413, 6.096, 18.705], [6.918, 6.028, 20.478], [9.425, 2.5, 22.846], [5.463, 2.396, 18.596], [8.644, 10.495, 16.764], [7.765, 7.811, 19.785], [9.096, 7.752, 24.658], [6.703, 5.999, 22.653], [4.68, 4.203, 19.112], [5.486, 4.481, 20.886], [6.7, 9.502, 22.648], [1.405, 6.163, 20.449], [0.094, 0.764, 20.987], [3.1, 5.705, 19.219], [5.448, 7.765, 20.961], [6.704, 2.509, 22.651], [3.613, 3.794, 16.845], [1.896, 2.337, 16.876], [1.452, 5.997, 22.653], [2.702, 2.496, 24.239], [6.656, 7.754, 24.607], [6.717, 9.514, 20.456], [2.553, 0.498, 20.478], [7.951, 9.499, 24.232], [4.172, 9.495, 22.846], [0.038, 0.75, 23.132], [7.952, 2.498, 24.236], [2.455, 1.452, 15.194], [7.952, 5.999, 24.238], [2.7, 5.994, 24.241], [0.037, 7.749, 23.132], [3.845, 7.746, 24.663], [4.26, 1.076, 19.57], [3.85, 4.245, 24.665], [0.772, 4.003, 16.772], [5.286, 7.747, 23.135], [0.181, 7.704, 21.038], [4.174, 5.997, 22.853], [2.586, 9.874, 16.573], [1.404, 7.746, 24.608], [0.041, 4.25, 23.136], [0.639, 4.264, 20.871], [1.137, 9.471, 20.508], [9.096, 0.747, 24.657], [9.423, 9.501, 22.84], [5.614, 6.098, 18.842], [3.844, 0.741, 24.659], [1.454, 2.506, 22.652], [5.499, 0.603, 21.044], [0.661, 0.703, 16.814], [0.079, 9.509, 18.804], [4.223, 7.653, 19.224], [5.291, 4.249, 23.14], [3.136, 0.88, 17.822], [1.431, 2.333, 20.589], [2.621, 7.978, 20.374], [4.177, 2.499, 22.852], [1.45, 9.497, 22.649], [9.1, 4.248, 24.659], [5.286, 0.747, 23.133], [8.812, 5.561, 17.126], [9.66, 4.278, 18.422], [1.407, 4.249, 24.614], [7.874, 0.13, 19.289], [9.424, 5.999, 22.849], [6.259, 7.779, 13.951], [9.893, 0.417, 14.757], [8.357, 4.883, 19.826], [2.683, 7.076, 14.836], [7.162, 8.752, 14.827], [1.405, 9.254, 14.858], [8.135, 4.411, 15.296], [4.309, 9.954, 15.759], [1.338, 7.72, 14.554], [6.655, 10.21, 14.579], [9.685, 2.993, 13.855], [3.241, 2.934, 19.866], [0.328, 7.109, 15.538], [8.993, 7.826, 17.719], [6.936, 8.416, 16.327], [2.081, 5.895, 16.874], [0.526, 2.409, 18.807], [6.348, 0.424, 16.978], [4.362, 0.746, 13.922], [10.123, 0.257, 12.601], [0.988, 7.581, 13.02], [2.664, 5.686, 12.263]]}, "structure_after_r2SCAN": {"cell_angstrom": [10.5, 10.5, 30.0], "elements": "O O Si O O Si O Si Si O O O Si O O O O O O O O O O Si O O O O O Si Si O Si Si O O O O Si O O O O Si Si O Si Si Si O O Si Si O Si O O O Si O O O Si O Si O O Si O O O Si O O Hf O O O Hf O Hf O O O O O O Hf O O Hf O O O O O Hf O Hf O Hf O Hf O Hf Hf O Hf Hf Hf O Hf O O Hf O O Hf O Hf O Hf O O O O O O O O Hf Hf O Hf O O O O Hf O Hf O O O O Pr O O P O Pr O P O O O O Pr O Pr O Pr Pr O O O", "tags": "1011100100000111101111000110011001011110001000101000001011010010000110101212212112111221121111211222112222122221212121221122122111121112222112121111111111111111111111", "positions_angstrom": [[6.726, 7.252, 11.386], [4.267, 9.809, 8.943], [4.672, 3.878, 15.497], [7.568, 5.634, 13.451], [0.871, 2.933, 11.73], [1.011, 0.326, 6.896], [6.202, 9.382, 7.022], [6.449, 6.551, 12.835], [4.406, 6.244, 7.364], [1.91, 1.123, 5.794], [3.037, 5.492, 7.755], [6.726, 3.792, 5.335], [10.164, 8.204, 6.783], [1.023, 6.614, 10.36], [4.55, 10.6, 11.578], [5.458, 2.45, 15.265], [8.897, 3.849, 11.33], [7.624, 4.59, 7.753], [8.63, 2.916, 17.358], [8.523, 8.872, 14.323], [3.802, 4.106, 14.086], [2.375, 1.34, 10.204], [8.337, 10.475, 8.013], [10.288, 6.881, 9.324], [7.386, 8.302, 9.061], [1.924, 3.878, 9.504], [8.293, 9.404, 11.202], [5.408, 3.419, 7.616], [9.9, 5.67, 8.318], [3.681, 10.202, 10.379], [9.182, 0.234, 11.28], [10.489, 1.35, 7.601], [3.357, 1.663, 6.321], [1.093, 6.323, 11.973], [8.288, 2.269, 6.681], [0.081, 5.247, 12.608], [3.514, 3.412, 11.622], [5.12, 5.642, 12.463], [7.858, 8.004, 10.568], [9.252, 4.658, 5.831], [2.946, 2.609, 7.602], [0.332, 9.541, 6.17], [5.751, 4.97, 15.86], [2.288, 4.052, 7.93], [7.985, 3.82, 6.363], [8.599, 2.178, 9.317], [7.928, 2.817, 10.601], [4.647, 9.438, 7.402], [1.34, 0.048, 9.682], [0.233, 6.815, 6.148], [1.908, 10.267, 8.12], [6.268, 4.406, 8.606], [8.918, 1.454, 7.919], [4.84, 5.424, 5.999], [2.171, 2.935, 10.793], [10.433, 8.205, 8.397], [2.235, 9.461, 10.516], [6.601, 3.657, 10.035], [7.622, 9.087, 7.676], [9.108, 7.012, 10.404], [4.16, 0.255, 6.549], [5.475, 5.844, 8.573], [10.084, 3.711, 12.448], [4.175, 7.852, 7.155], [10.364, 5.351, 6.786], [8.543, 8.26, 6.623], [1.026, 4.237, 6.929], [3.784, 4.774, 12.61], [10.279, 0.196, 9.956], [4.233, 2.712, 5.405], [7.976, 1.416, 11.462], [5.255, 3.833, 6.02], [2.848, 8.431, 17.331], [6.496, 0.996, 24.242], [9.446, 1.064, 18.06], [6.499, 4.495, 24.252], [1.245, 0.994, 24.242], [5.069, 9.827, 18.621], [2.54, 9.736, 23.873], [0.297, 6.381, 18.374], [6.781, 6.279, 20.14], [9.266, 2.744, 22.483], [5.347, 2.608, 18.268], [8.506, 10.718, 16.517], [7.63, 8.053, 19.429], [8.938, 7.996, 24.294], [6.544, 6.242, 22.29], [4.575, 4.432, 18.764], [5.352, 4.72, 20.544], [6.541, 9.746, 22.285], [1.291, 6.429, 20.115], [-0.06, 1.002, 20.6], [2.976, 5.951, 18.882], [5.307, 8.012, 20.614], [6.545, 2.752, 22.288], [3.472, 3.966, 16.654], [1.752, 2.57, 16.587], [1.293, 6.24, 22.29], [2.543, 2.74, 23.876], [6.497, 7.997, 24.244], [6.584, 9.744, 20.125], [2.419, 0.747, 20.17], [7.792, 9.742, 23.869], [4.013, 9.738, 22.483], [-0.121, 0.994, 22.769], [7.793, 2.742, 23.873], [2.378, 1.673, 14.923], [7.793, 6.242, 23.875], [2.542, 6.237, 23.878], [-0.122, 7.992, 22.769], [3.686, 7.99, 24.3], [4.122, 1.331, 19.254], [3.691, 4.488, 24.302], [0.658, 4.24, 16.482], [5.127, 7.99, 22.772], [0.049, 7.952, 20.682], [4.015, 6.24, 22.49], [2.458, 10.106, 16.293], [1.244, 7.989, 24.245], [-0.118, 4.493, 22.773], [0.472, 4.508, 20.435], [1.015, 9.709, 20.162], [8.937, 0.99, 24.294], [9.264, 9.744, 22.477], [5.482, 6.341, 18.513], [3.685, 0.984, 24.296], [1.295, 2.75, 22.289], [5.36, 0.83, 20.701], [0.53, 0.928, 16.505], [-0.028, 9.719, 18.447], [4.102, 7.888, 18.885], [5.132, 4.492, 22.776], [2.984, 1.098, 17.538], [1.321, 2.565, 20.248], [2.499, 8.223, 20.041], [4.018, 2.742, 22.489], [1.291, 9.741, 22.286], [8.941, 4.491, 24.296], [5.127, 0.99, 22.77], [8.713, 5.737, 16.888], [9.601, 4.526, 18.224], [1.248, 4.492, 24.251], [7.738, 0.394, 19.0], [9.265, 6.243, 22.486], [6.178, 7.893, 13.801], [9.768, 0.583, 14.566], [8.233, 5.125, 19.556], [2.545, 7.279, 14.621], [7.037, 8.935, 14.628], [1.289, 9.482, 14.574], [7.938, 4.363, 15.308], [4.2, 10.173, 15.513], [1.206, 7.941, 14.372], [6.536, 10.379, 14.324], [9.566, 3.014, 13.798], [3.124, 3.186, 19.55], [0.219, 7.406, 15.418], [8.914, 8.033, 17.381], [6.794, 8.644, 16.133], [1.973, 6.114, 16.633], [0.43, 2.622, 18.467], [6.219, 0.57, 16.764], [4.314, 1.046, 13.75], [10.236, 0.312, 12.423], [0.814, 7.69, 12.862], [2.574, 5.749, 12.22]]}, "notes_on_the_results": {"known_limit": "Where our DFT code holds a lanthanide's 4f shell in the core, it uses pslibrary's PAW files with an added f projector. That projector was set by agreement with VASP, so a repeat in VASP isn't wholly independent. "}, "run_times": ["melt and quench of 2 cells with the learned potential PET-MAD, 64 runs (166 atoms): 2,110 to 5,185 s each on 4 vCPUs (AMD EPYC, Intel Xeon).", "r²SCAN relaxation in our DFT code, 127 runs (166 atoms): 153 to 1,042 s each on 16 vCPUs (AMD EPYC, Intel Xeon).", "HSE06 single point in our DFT code, 4 runs (166 atoms): 473 to 722 s each on 16 vCPUs (AMD EPYC)."]}